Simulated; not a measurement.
{"formula": "MgAl2Cl8", "space_group": "C2/c", "property": "effective masses", "method": {"name": "r²SCAN+rVV10 without spin–orbit coupling or phonons, as the bare bands' conductivity masses, averaged over each edge's carriers at 300 K", "program": "The DFT code and BoltzTraP2 26.3.1", "known_error": "We have no test on bands as narrow as its holes', whose masses depend strongly on the functional, and whose real carriers often hop as small polarons, while in our tests the electrons' masses of 12 semiconductors were 8% off HSE06's."}, "notes": ["A carrier's mass is the harmonic mean over directions.", "The distance to the next band is the least at one k-point, among the states within 0.1 eV of the edge.", "Coordinates of k are in the reciprocal axes of the conventional cell.", "The remaining notes are on the crystal's structure and ground state.", "The gap of a halide in r²SCAN+rVV10 is typically 25 to 35% too narrow, by our tests."], "caution": "The crystal's structure or ground state is in some doubt; see the notes after the results.", "structure": {"cell": {"a": 16.918, "b": 7.57, "c": 11.626, "beta": 131.61}, "sites": [["Mg", "4e", 0, 0.012, 0.25], ["Al", "8f", 0.0896, 0.2556, 0.0349], ["Cl", "8f", 0.07, 0.2275, 0.6858], ["Cl", "8f", 0.0897, 0.2496, 0.2219], ["Cl", "8f", 0.1598, 0.0185, 0.0291], ["Cl", "8f", 0.1631, 0.4882, 0.0504]], "relaxed_in": "r²SCAN+rVV10", "starting_structure": "a calculated one from the Materials Project"}, "values": {"electron_mass_mₑ": 0.47, "electron_masses_by_direction_mₑ": {"at 10° from c": 0.4, "along b": 0.47, "at 10° from the normal to the bc plane": 0.57}, "electron_density_of_states_mass_mₑ": 0.46, "effective_density_of_conduction_states_at_300_K_per_cm3": 7.9e+18, "conduction_bottom_at": "Γ", "distance_to_the_next_conduction_band_eV": 1.05, "hole_mass_mₑ": 8.0, "hole_masses_by_direction_mₑ": {"at 4° from a": 5.2, "at 4° from the normal to the ab plane": 11, "along b": 11}, "hole_density_of_states_mass_mₑ": 13, "effective_density_of_valence_states_at_300_K_per_cm3": 1.1e+21, "valence_top_at": "near k = (0.1, 0.28, 0.12)", "distance_to_the_next_valence_band_eV": 0.0}, "ground_state": {"method": "r²SCAN+rVV10", "program": "dft", "energy_above_hull_meV_per_atom": 20, "magnetic_order": "none"}, "notes_on_the_results": {"notes": ["The remaining notes are on the crystal's structure and ground state.", "Learned potentials relaxed some other structures of this formula and put them higher, and DFT didn't calculate them, so one may still be lower."]}, "run_times": {"this_property": ["r²SCAN+rVV10 single point with band energies, 6 runs (22 atoms, 18 k-points): from 10 s (bands at 32 k-points) to 31 s (bands at 320 k-points) on 16 vCPUs (AMD EPYC), summing to 2.1 min.", "r²SCAN+rVV10 single point with band energies (22 atoms, 18 k-points, bands at 1 k-point): 14 s on 4 vCPUs (AMD EPYC).", "BoltzTraP2, band interpolation and Boltzmann transport (22 atoms, 11 bands, 513 irreducible k-points): 17 s on 4 vCPUs (AMD EPYC).", "Together these used 35 vCPU-minutes."]}}